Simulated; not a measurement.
{"formula": "Ca4Ni13C4", "space_group": "Cmmm", "property": "magnetic ground state among collinear orders", "method": {"name": "r²SCAN", "program": "dft", "known_error": "On metals of V to Ni other than oxides and halides in our tests, it told rightly whether a magnet has a net moment or is an antiferromagnet in 82 of 96, made strong magnets' net moments 14% too large on average, and gave moments to 13 of 22 that have no magnetic order. Its competing phases and elements may have used any of our builds. Put on one zero, their energies agreed within 0.13 meV per atom in nine of ten, but about one magnetic run in fifty ended in another state."}, "notes": ["The moments are spins alone, and a site's is that within a sphere whose radius is about 0.4 of its atom's shortest bond.", "A label such as Ni1 counts that element's sites, in the structure's order.", "Plain r²SCAN's moments in the antiferromagnetic metals that we tested were about right where the measured ones are large, but 1 to 2 μB too high where those are about 2 μB or less. Plain r²SCAN also gives moments, small or large, to many metals that have no magnetic order."], "caution": "Some of these results are doubtful; see the notes after them.", "structure": {"cell": {"a": 11.686, "b": 11.804, "c": 3.873}, "sites": [["Ca", "4g", 0.1485, 0, 0], ["Ca", "4i", 0, 0.3046, 0], ["Ni", "2c", 0.5, 0, 0.5], ["Ni", "4e", 0.25, 0.25, 0], ["Ni", "4g", 0.3796, 0, 0], ["Ni", "8q", 0.1076, 0.1772, 0.5], ["Ni", "8q", 0.18, 0.3923, 0.5], ["C", "4f", 0.25, 0.25, 0.5], ["C", "4j", 0, 0.0569, 0.5]], "relaxed_in": "r²SCAN", "starting_structure": "a calculated one from the Alexandria database"}, "values": {"magnetic_order": "antiferromagnetic", "kind_of_order_is_decided_in_this_method": false, "net_moment_μB_per_formula_unit": 0.0, "site_moments_μB": {"Ni1": [0.53, -0.53], "Ni3": [0.46, -0.46], "Ni5": [0.32, -0.32]}, "list_of_orders": [{"order": "the ground state's order (spins opposed in all of the Ni5–Ni5 pairs at 3.73 Å)", "energy_meV_per_magnetic_atom": -2.6}, {"order": "parallel spins", "energy_meV_per_magnetic_atom": 0}, {"order": "no moments", "energy_meV_per_magnetic_atom": 4.5}]}, "ground_state": {"method": "r²SCAN", "program": "dft", "energy_above_hull_meV_per_atom": 17}, "notes_on_the_results": {"notes": ["By their coarse meshes of k-points, the list's energies can be several meV off.", "The magnetic order is undecided, since the lowest states are too close to rank with confidence. One of them has a net moment of 1.9 μB per formula unit, and the values are for another. Spins are parallel out to 2.82 Å, and opposed in all of the Ni5–Ni5 pairs at 3.74 Å and in none of the Ni1–Ni1 pairs at 3.87 Å. The spins form (010) layers 1.3 to 3.4 Å apart, three up and three down. DFT often gives a metal weak moments that the real one lacks, so this one's may not be real.", "This is the lowest state found from 40 collinear starts. The list's distances and energies, per magnetic atom, are from rougher runs with fewer k-points, on the structure relaxed from parallel spins. With the two compared states relaxed and with the full k-points, this state lies 2.2 meV per magnetic atom below parallel spins. The atoms that count as magnetic here are 54% of the Ni."]}}